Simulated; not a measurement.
{"formula": "PrAuSn", "space_group": "P6_3mc", "property": "Seebeck coefficient against doping and temperature", "of": {"carriers": "electrons"}, "method": {"name": "Boltzmann equation at a constant relaxation time, on HSE06's bands without spin–orbit coupling, as our own script fitted them to its levels and r²SCAN's", "program": "Our DFT code and BoltzTraP2 26.3.1", "known_error": "In our tests on five undoped semimetals at 300 K, it had the wrong sign in two, and missed the measured coefficients by 8 to 79 μV/K, while it gave another, Fe₂VAl, a false gap of about 1 eV. In later tests with our DFT code on ScAs and WSi₂, whose bands overlap by over 1 eV, it had the right signs, and missed their small coefficients by up to 7 μV/K. Our only test on a doped crystal whose bands overlap by over 0.1 eV in r²SCAN was Cu₃SbSe₄, which is really a semiconductor, and there it missed measured coefficients by up to 370 μV/K. Those tests were with spin–orbit coupling."}, "notes": ["BoltzTraP2 interpolated the bands from 665 k-points that symmetry leaves distinct, and misses further points near the edges by about 4 meV.", "Each mass is that of one parabolic band with as many electrons and the same conductivity or Seebeck coefficient. Those are of the electrons alone, and count the undoped crystal's own among them.", "The values without an axis are for grains of all orientations side by side.", "While one sign of carrier conducts, the coefficient depends on how the relaxation time changes with energy, and not on its length. The second set of values has scattering in proportion to the density of states, which in doped crystals missed measurements by more, nearly always falling short, and sometimes had the wrong sign. Among undoped semimetals it had the measured sign in CoSi, NbP, NbAs, TaAs and ScAs, but on r²SCAN's bands not in Fe₂VAl.", "Doping only moves the Fermi level in the static crystal's bands, which is crude at 10²¹ per cm³. Phonon drag and polarons are left out, and whether the crystal can be so doped or so heated isn't calculated.", "The remaining notes are on the crystal's structure and ground state.", "A real form can lie above another if it is made at high pressure or temperature. DFT can also misrank two forms, as r²SCAN puts rutile above anatase, and hcp Co above bcc.", "Pr is calculated as trivalent, with its 4f electrons held in the core, so their moment and levels are left out. Its PAW file is pslibrary's, regenerated with an added f projector that was set by agreement with VASP.", "The ground state's values with spin–orbit coupling are our DFT code's without it, plus the changes that VASP finds in r²SCAN, since our DFT code can't add it with our PAW files that hold 4f electrons in the core."], "caution": "Some of these results are doubtful; see the notes after them.", "structure": {"cell": {"a": 4.756, "c": 7.803}, "sites": [["Pr", "2a", 0, 0, 0], ["Au", "2b", "1/3", "2/3", 0.188], ["Sn", "2b", "1/3", "2/3", 0.7751]], "relaxed_in": "r²SCAN", "starting_structure": "a calculated one from the Materials Project"}, "values": {"net_doping_per_cm3": [1e+18, 1e+19, 1e+20, 1e+21], "seebeck_coefficient_microvolt_per_K": {"300 K": [-22, -22, -29, -40], "600 K": [-20, -21, -30, -59], "900 K": [-16, -17, -26, -64]}, "seebeck_coefficient_with_scattering_by_density_of_states_microvolt_per_K": {"300 K": [117, 119, 138, 54], "600 K": [69, 71, 86, 128], "900 K": [50, 51, 61, 114]}, "seebeck_coefficient_by_axis_microvolt_per_K": {"a": {"300 K": [-15, -15, -21, -32], "600 K": [-11, -12, -19, -45], "900 K": [-6, -7, -13, -46]}, "c": {"300 K": [-62, -64, -74, -67], "600 K": [-71, -73, -88, -104], "900 K": [-69, -70, -86, -120]}}, "conductivity_over_relaxation_time_1e18_per_ohm_m_s": {"300 K": [41, 41, 43, 66], "600 K": [45, 45, 46, 67], "900 K": [50, 50, 51, 67]}, "conductivity_over_relaxation_time_by_axis_1e18_per_ohm_m_s": {"a": {"300 K": [53, 53, 55, 76], "600 K": [57, 57, 58, 76], "900 K": [63, 63, 63, 77]}, "c": {"300 K": [18, 18, 20, 47], "600 K": [20, 21, 23, 48], "900 K": [24, 24, 26, 49]}}, "undoped_seebeck_coefficient_microvolt_per_K": {"300 K": -22, "600 K": -20, "900 K": -16}, "undoped_seebeck_coefficient_with_scattering_by_density_of_states_microvolt_per_K": {"300 K": 116, "600 K": 69, "900 K": 50}, "undoped_seebeck_coefficient_by_axis_microvolt_per_K": {"a": {"300 K": -15, "600 K": -11, "900 K": -6}, "c": {"300 K": -62, "600 K": -71, "900 K": -68}}, "undoped_conductivity_over_relaxation_time_1e18_per_ohm_m_s": {"300 K": 41, "600 K": 45, "900 K": 50}, "undoped_conductivity_over_relaxation_time_by_axis_1e18_per_ohm_m_s": {"a": {"300 K": 53, "600 K": 57, "900 K": 63}, "c": {"300 K": 18, "600 K": 20, "900 K": 24}}, "undoped_carriers_of_each_sign_per_cm3": {"300 K": 1.7e+20, "600 K": 2.1e+20, "900 K": 2.5e+20}, "fermi_level_above_the_conduction_band_bottom_eV": {"300 K": [0.01, 0.01, 0.03, 0.1], "600 K": [-0.03, -0.03, -0.01, 0.09], "900 K": [-0.08, -0.08, -0.06, 0.07]}, "conductivity_mass_in_electron_masses": {"300 K": [0.77, 0.77, 0.78, 0.85], "600 K": [0.83, 0.83, 0.84, 0.87], "900 K": [0.87, 0.87, 0.87, 0.9]}, "seebeck_mass_in_electron_masses": {"300 K": [3.4, 3.4, 3.4, 3.2], "600 K": [3.1, 3.1, 3.0, 2.8], "900 K": [2.7, 2.7, 2.6, 2.4]}, "highest_power_factor_over_relaxation_time_1e10_W_per_m_K2_s": {"300 K": 11, "600 K": 23, "900 K": 27}, "doping_at_that_power_factor_per_cm3": {"300 K": 1e+21, "600 K": 1e+21, "900 K": 1e+21}, "seebeck_coefficient_at_that_power_factor_microvolt_per_K": {"300 K": -40, "600 K": -59, "900 K": -64}, "overlap_of_these_bands_eV": 0.67}, "ground_state": {"method": "r²SCAN", "program": "our DFT code", "energy_above_hull_meV_per_atom": 14, "magnetic_order_without_4f_moments": "none"}, "notes_on_the_results": {"notes": ["The bands are r²SCAN's, corrected by a fit to HSE06's own levels at 78 k-points. Near the edges the fit misses a point that is left out of it by about 12 meV, on average.", "The bands have an overlap of 0.67 eV, against an overlap of 0.64 eV in r²SCAN. A narrow gap or an overlap can change much with the method, and these results with it. The 4f electrons of Pr are held in the core. That leaves out their moments, which would scatter the carriers, and their levels, which may lie in the gap and trap them.", "Within 0.3 eV of their bottom, the conduction bands have minima at a point near k = (0.39, 0, 0) (6 valleys). Here k is in the reciprocal axes of the conventional cell. Valleys with a barrier of under 15 meV between them count as one.", "These bands leave out spin–orbit coupling, which our DFT code can't give with the PAW files that we made to hold 4f in the core. It would change the coefficient wherever it splits or moves a band's edge. In VASP's r²SCAN, the bands have an overlap of 0.62 eV with it, and an overlap of 0.63 eV without.", "If the real crystal has a gap, even HSE06 may leave it too narrow or closed, since the structure was relaxed without one, which can move the bonds that set it.", "The undoped crystal's own electrons and holes change the coefficient by 10 μV/K or more up to 10²¹ per cm³ at 300 K, up to 10²¹ at 600 K and up to 10²¹ at 900 K, and the second set's often at heavier doping and lower temperature too. Those values hang on the overlap, and on giving electrons and holes the same relaxation time.", "The undoped values hang on the overlap, and the coefficient above all on the assumption that electrons and holes have the same relaxation time. At 300, 600 and 900 K the two sets disagree even in its sign, so the bands alone don't settle it.", "The highest power factor is sought among the dopings of 10¹⁷ to 10²¹ per cm³ that give the coefficient the carriers' own sign, and leave the Fermi level within 0.5 eV of the overlap. At 300, 600 and 900 K it is still rising at one of those limits. At 300, 600 and 900 K its coefficient is under 100 μV/K in size, so the carriers' own conduction of heat would leave a poor thermoelectric.", "The remaining notes are on the crystal's structure and ground state.", "The crystal lies 14 meV per atom above another structure of this formula, one built by analogy with a form of SmAuSn, in space group F-43m."]}, "run_times": {"this_property": ["Our DFT code, r²SCAN single point with band energies, 6 runs (6 atoms, 486 k-points): from 16 s (bands at 4 k-points) to 40 s (bands at 174 k-points) on 4 vCPUs (Intel Xeon), summing to 2.5 min.", "Our DFT code, r²SCAN single point with band energies, 2 runs (6 atoms, 486 k-points): 15 s (bands at 242 k-points) and 15 s (bands at 246 k-points) on 16 vCPUs (Intel Xeon).", "Gaussian-process model of a hybrid's correction to the bands, 4 runs: 2 to 3 s each on 4 vCPUs (AMD EPYC), summing to 10 s.", "Our DFT code, HSE06 single point with band energies, 3 runs (6 atoms, 75 k-points, light settings): from 85 s to 5.3 min (both of those: bands at 20 k-points) on 16 vCPUs, summing to 10 min.", "BoltzTraP2, band interpolation and Boltzmann transport (6 atoms, 11 bands, 665 irreducible k-points): 32 s on 4 vCPUs (AMD EPYC).", "BoltzTraP2, band interpolation and search for valleys (6 atoms, 11 bands, 665 irreducible k-points): 26 s on 4 vCPUs (AMD EPYC).", "Together these used 3.0 vCPU-hours."]}}